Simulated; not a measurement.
{"formula": "Sc3CoAl", "space_group": "C2/m", "property": "plasma frequency and Fermi velocity", "method": {"name": "r²SCAN", "program": "The DFT code and BoltzTraP2 26.3.1", "known_error": "In our tests on 28 metals, its plasma frequencies missed the measured ones by 13% in the median and were mostly too high, most of all in the magnets Fe and FeSn, at 1.7 and 2.6 times the measured."}, "notes": ["BoltzTraP2 interpolated the bands from 397 irreducible k-points. The sums over the Fermi surface are at 300 K, without spin–orbit coupling. The plasma frequency is Drude's, unscreened. All electrons are taken to have one mean free path λ, which isn't calculated. Correlations that make electrons heavier are left out.", "These are the figures of the magnetic order that is given, and can change much with that order.", "The remaining notes are on the crystal's structure and ground state.", "r²SCAN puts the magnetic metals Cr, Fe and Co too low in energy beside many of their compounds, so one that has been made can seem unstable, most of all where that element is among its competing phases."], "caution": "The crystal's structure or ground state is in some doubt; see the notes after the results.", "values": {"plasma_frequency_eV": 1.9, "rms_fermi_velocity_1e5_m_per_s": 1.86, "resistivity_times_mean_free_path_1e-16_ohm_m2": 27.2, "lowest_plasma_frequency_eV": 1.19, "highest_plasma_frequency_eV": 2.57, "resistivity_times_mean_free_path_along_best_axis_1e-16_ohm_m2": 15.5, "resistivity_times_mean_free_path_along_worst_axis_1e-16_ohm_m2": 59.1}, "structure": {"cell": {"a": 15.083, "b": 3.986, "c": 6.375, "beta": 93.86}, "sites": [["Sc", "4i", 0.0033, 0, 0.248], ["Sc", "4i", 0.2132, 0, 0.3332], ["Sc", "4i", 0.3522, 0, 0.0144], ["Co", "4i", 0.167, 0, 0.7243], ["Al", "4i", 0.4018, 0, 0.4777]], "relaxed_in": "r²SCAN", "starting_structure": "a calculated one from the Alexandria database"}, "ground_state": {"method": "r²SCAN", "program": "dft", "energy_above_hull_meV_per_atom": 87, "magnetic_order": "antiferromagnetic", "kind_of_order_is_decided_in_this_method": false}, "notes_on_the_results": {"notes": ["The plasma frequency is 2.57 eV along b, 1.67 at 7° from [10−1] and 1.19 at 29° from the normal to the ab plane, with a root mean square of 1.90. On their own k-mesh, these sums have 0.76 states per eV and atom at the Fermi level.", "The resistivity times λ is 15.5 × 10⁻¹⁶ Ω m² along b, 34.5 at 6° from [10−1] and 59.1 at 28° from the normal to the ab plane, with a harmonic mean of 27.2.", "The remaining notes are on the crystal's structure and ground state.", "The magnetic order is undecided, since the lowest states are too close to rank with confidence. Only some starts reach its moments, and DFT often gives such a metal moments that the real one lacks, so this one's may not be real."]}, "run_times": {"this_property": ["r²SCAN single point with band energies, 5 runs (20 atoms, 320 k-points, spin-polarised): from 1.7 min (bands at 59 k-points) to 4.2 min (bands at 320 k-points) on 16 vCPUs (AMD EPYC), summing to 15 min.", "BoltzTraP2, band interpolation and Boltzmann transport, 3 runs (20 atoms, 28 bands): from 6 s (59 irreducible k-points) to 9 s (397 irreducible k-points) on 4 vCPUs (AMD EPYC), summing to 22 s.", "Together these used 4.1 vCPU-hours."]}}